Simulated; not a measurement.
{"formula": "Ba2ScNpSe6", "space_group": "P2_1/c", "property": "orbital make-up of the electronic states", "method": {"name": "r²SCAN+rVV10, with Löwdin's projections of the states", "program": "our DFT code", "known_error": "In our tests on 61 crystals, our DFT code and VASP agreed within 0.05 eV on a centre and 1 point on a share nine times in ten, but another choice of orbitals often changes a share by 10 to 60% of itself, and typically moves a centre by 0.1 eV, or by 0.3 for an early metal's d and 0.7 for a metal's p."}, "notes": ["Our DFT code projects the states on free atoms' orbitals, made orthogonal by Löwdin's method, and our own script averages over energy, so counts and shares are approximate.", "A shell's centre is the mean energy of the middle 80% of its filled states, over all its element's atoms, and its marks are the means around their 10% and 90% points. Its count includes its share of the bonds, so a formally empty shell has one too.", "Energies are from the valence-band top, and states are counted down to −12 eV, or −17 for Ba 5p, Sc 3d, Np 6d and Se 4p. A shell may have gaps between its marks, so its centre is a mean and needn't be a level. Weight in a distant band can pull a mark far out, and the centre too.", "In reality the 5f states of Np are much changed by spin–orbit coupling and by correlation, which are left out, so their figures are only a rough guide.", "The shares of the highest filled and the lowest empty state are means over any states that are degenerate with them. Those within 0.3 eV can differ, since a flatter band nearby can outweigh that state.", "The rest of the states lies in shells that aren't named, such as most elements' outer s, or in no orbital, as between the atoms. Most metals' empty p shells aren't projected on, so their neighbours' counts and shares take in part of that weight.", "The empty d shell of Ba is projected on for the shares, and not for the counts.", "The d shells of Ba, Sc and Np are wide enough to take in part of the neighbours' states, so their weight in the filled states can be too high.", "These states are calculated without spin–orbit coupling, which would split Ba 5p and Se 4p.", "The remaining notes are on the crystal's structure and ground state.", "A partly filled 5f shell has several states in r²SCAN, and a calculation can end in one that is up to 0.1 eV per atom above the lowest, with another gap and another ranking of the magnetic orders.", "The ground state's moments on neptunium are the spins alone, without the orbital moments that spin–orbit coupling brings. The real moments on neptunium, and their order, may be quite different, or they may vanish.", "r²SCAN puts the filled 5f levels of neptunium too high and the empty ones too low, so the real gap may be much wider than r²SCAN's.", "r²SCAN+rVV10 can choose the wrong magnetic order, or give one to a crystal that really has none."], "caution": "The crystal's structure or ground state is in some doubt; see the notes after the results.", "values": {"filled_shells": {"Ba 5p": {"electrons_per_atom": 6.0, "centre_eV": -12.39, "lower_mark_eV": -12.9, "upper_mark_eV": -11.4}, "Sc 3d": {"electrons_per_atom": 1.7, "centre_eV": null, "lower_mark_eV": null, "upper_mark_eV": -1.0}, "Np 6d": {"electrons_per_atom": 2.6, "centre_eV": null, "lower_mark_eV": null, "upper_mark_eV": -1.4}, "Np 5f": {"electrons_per_atom": 4.0, "centre_eV": -1.08, "lower_mark_eV": -2.0, "upper_mark_eV": -0.3}, "Se 4p": {"electrons_per_atom": 4.8, "centre_eV": -1.8, "lower_mark_eV": -3.2, "upper_mark_eV": -0.5}}, "shares_within_0.3_eV_of_the_valence_band_top_percent": {"Se 4p": 69, "Np 5f": 23, "Ba 5d": 4, "Sc 3d": 1, "Np 6d": 1, "the rest": 2}, "shares_within_0.3_eV_of_the_conduction_band_bottom_percent": {"Np 5f": 56, "Se 4p": 33, "Sc 3d": 5, "Ba 5d": 2, "Np 6d": 1, "the rest": 4}, "shares_of_the_highest_filled_state_percent": {"Se 4p": 54, "Np 5f": 41, "Ba 5d": 4, "Sc 3d": 1, "the rest": 1}, "shares_of_the_lowest_empty_state_percent": {"Np 5f": 65, "Se 4p": 25, "Sc 3d": 3, "Ba 5d": 1, "Np 6d": 1, "the rest": 5}}, "structure": {"cell": {"a": 7.322, "b": 7.556, "c": 12.843, "beta": 125.01}, "sites": [["Ba", "4e", 0.2326, 0.0654, 0.7498], ["Sc", "2a", 0, 0, 0], ["Np", "2d", 0.5, 0, 0.5], ["Se", "4e", 0.1582, 0.2043, 0.4594], ["Se", "4e", 0.2579, 0.7002, 0.4615], ["Se", "4e", 0.3249, 0.0067, 0.2477]], "relaxed_in": "r²SCAN+rVV10", "starting_structure": "a calculated one from the Alexandria database"}, "ground_state": {"method": "r²SCAN+rVV10", "program": "our DFT code", "energy_above_hull_meV_per_atom": 55, "magnetic_order": "antiferromagnetic"}, "notes_on_the_results": {"notes": ["Part of Sc 3d lies far down, among the s bands, which pull its lower mark down to −8.0 eV, and can pull its centre too, which comes out at −2.38 eV, so neither is given as a value.", "Part of Np 6d lies far down, among the s bands, which pull its lower mark down to −12.1 eV, and can pull its centre too, which comes out at −3.98 eV, so neither is given as a value.", "The highest energy at which Ba 5p holds most of the states is −12.20 eV, with no empty range between that and the next filled states.", "The remaining notes are on the crystal's structure and ground state.", "The ground state's band edges weren't searched for again with spin–orbit coupling, so its gap with that may be too wide."]}, "run_times": {"this_property": ["Our DFT code, r²SCAN+rVV10 single point with density of states, 2 runs (40 atoms, 36 k-points, 200-point k-mesh for the density of states, spin-polarised): 12 to 14 min each on 16 vCPUs (Intel Xeon).", "Of these, the runs added for the analysis of the shells (methods run: r²SCAN+rVV10) used 3.8 vCPU-hours.", "Of these, the runs added for the analysis of the band edges (methods run: r²SCAN+rVV10) used 3.2 vCPU-hours.", "A calculation may also rest on runs that weren't added for it."]}}